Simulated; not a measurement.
{"formula": "KBO2", "space_group": "R-3c", "property": "an error bar on a formation energy", "method": {"name": "BEEF-vdW's ensemble, starting from the crystal as relaxed in r²SCAN", "program": "VASP 6.6.1", "settings": {"compare": "elements"}, "run_in": "BEEF-vdW", "as_run": ["Energies in BEEF-vdW, by VASP. Each spread is one standard deviation over its ensemble of functionals, with the structures and densities held.", "The crystal was relaxed again in BEEF-vdW, and its volume grew by 7.5%."], "by_quantity": ["formation energy: BEEF-vdW, with its ensemble's spread"], "in_general": "The crystal, its elements and competing phases are relaxed in BEEF-vdW, which has an ensemble of variants (Wellendorff et al., 2012). All variants are GGAs with the same dispersion, so their spread misses shared errors. Of our 124 nonmagnetic compounds, 65% had a measured enthalpy within one spread. BEEF-vdW's formation enthalpies averaged 0.18 eV per atom too shallow for insulators, 0.12 for carbides, nitrides and borides, and about right for intermetallics. VASP gives the energies, their parts, forces and stresses, and ASE makes the ensemble's members from the parts. Our own scripts step the structures to their minima, take differences between phases, and work out the members' spread and shares."}, "notes": ["Energies in BEEF-vdW, by VASP. Each spread is one standard deviation over its ensemble of functionals, with the structures and densities held.", "It wasn't set against any competing phase."], "structure": {"cell": {"a": 12.755, "c": 7.241}, "sites": [["K", "18e", 0.4391, 0, 0.25], ["B", "18e", 0.1132, 0, 0.25], ["O", "18e", 0.2163, 0, 0.25], ["O", "18e", 0.8917, 0, 0.25]], "relaxed_in": "r²SCAN", "starting_structure": "a measured one from the Crystallography Open Database"}, "values": {"formation_energy_in_BEEF-vdW_in_eV_per_atom": -2.33, "spread_of_the_formation_energy_over_BEEF-vdW's_ensemble_in_eV_per_atom": 0.219}, "notes_on_the_results": {"notes": ["The crystal was relaxed again in BEEF-vdW, and its volume grew by 7.5%.", "Formation energy: −2.330 eV per atom, with a spread of 0.219, from bcc K (space group Im-3m), α-rhombohedral B (space group R-3m) and O₂ molecules."], "on_the_method": {"uncertainty_of_the_calculation": {"formation energy": "0.22 eV per atom"}}}, "run_times": {"this_calculation": ["VASP, BEEF-vdW single point, 2 runs (24 atoms): 31 s (3×3×3 k-mesh, light settings) and 75 s (4×4×4 k-mesh) on 32 vCPUs (Intel Xeon).", "The learned potential PET-OMat, finite-difference Hessian to precondition DFT's relaxation (24 atoms): 8 s on 4 vCPUs (Intel Xeon).", "VASP, BEEF-vdW relaxation (24 atoms, 3×3×3 k-mesh, 4 steps): 3.1 min on 32 vCPUs (AMD EPYC).", "VASP, BEEF-vdW single point with its error ensemble (24 atoms, 4×4×4 k-mesh): 90 s on 32 vCPUs (Intel Xeon).", "VASP, BEEF-vdW single point with its error ensemble, 3 runs: from 21 s (1 atom, 12×12×12 k-mesh) to 4.4 min (2 atoms, 1 k-point, spin-polarised) on 16 vCPUs, summing to 5.3 min.", "Together these used 4.9 vCPU-hours."]}}